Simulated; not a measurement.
{"material": "amorphous SiO₂/largely crystalline HfO₂ with an oxide layer of 75% Ca and 25% Zr", "family": "dipole layers between amorphous silica and largely crystalline hafnia", "design": {"dopant": "Ca", "codopant": "Zr", "share": 25}, "added_cations_1e14_per_cm2": {"Ca": 5.44, "Zr": 1.81}, "method": "Learned potentials made this structure. NEP89 quenched the two films, and PET-MAD relaxed them, and then, with every mass set to 25 u, melted the middle of the stack at 5000 K, held it at 3200 K for 4.5 ps, cooled it to 1400 K in 9 ps and then to 100 K, and relaxed it. r²SCAN at 500 eV (PAW, Γ point, dipole correction) then relaxed it for up to 12 steps, towards 0.12 eV/Å. Atoms tagged 0 stayed where the potentials put them, and those tagged 2 moved as one body. The undoped stacks' and crystalline oxides' values were calculated beforehand in the DFT code, with the same PAW files. A threshold shift is the vacuum step of a blank, which is the same stack with a layer of HfO₂, less this stack's.", "check_against_measurements": "This method missed its check: for six elements, differences between mean shifts were 0.32 V off, where 0.25 was allowed and predicting no change gives 0.44. That supports a large change's direction, and not its size. The other quantities are unchecked. No measured shift was compared for Ca. No measured shift was compared for Zr.", "limits": "There is no silicon channel, gate metal or fixed charge, and the layer was put at the interface by hand. The potentials have no explicit long-range electrostatics. PET-MAD's energies favour large dipoles more than r²SCAN's do, so it probably exaggerates differences between layers. The slab's free faces can set its gap. The melt's height is fixed by an assumed volume for each oxide, which the added thickness mostly repeats.", "note": "This is one small glass. Its step scatters from glass to glass by 0.6 to 1.2 V, depending on the layer, so only the mean of many is a prediction. A state's shares are as the DFT code divides it among the atoms, and another division would give other shares.", "zero_of_the_shifts": "The blank only adds HfO₂ to HfO₂, which should shift nothing, yet its vacuum step lies 0.26 ± 0.05 V from that of the stack with no layer, for an unknown cause. So the zero of these shifts is unsure by about that much, and those from the blank were mostly more negative than the measured ones.", "threshold_shift_of_all_cells_V": {"mean": -0.646, "standard_error": 0.07, "cells": 127, "mean_from_the_stack_with_no_layer": -0.382}, "r2SCAN": {"vacuum_step_hafnia_less_silica_eV": -1.203, "slab_gap_eV": 3.903, "highest_filled_state_shares": {"Si": 0.04, "O": 0.95, "Hf": 0.0, "Ca": 0.01, "Zr": 0.0}, "lowest_empty_state_shares": {"Si": 0.01, "O": 0.42, "Hf": 0.11, "Ca": 0.12, "Zr": 0.33}, "threshold_shift_V": -0.402, "largest_force_left_eV_per_angstrom": 0.089, "dopants": {"Ca": {"effective_coordination_number": 4.64, "oxygen_bond_angstrom": 2.31, "share_of_its_oxygens_on_Si": 0.4, "share_of_its_oxygens_on_Hf": 0.68}, "Zr": {"effective_coordination_number": 5.71, "oxygen_bond_angstrom": 2.105, "share_of_its_oxygens_on_Si": 0.17, "share_of_its_oxygens_on_Hf": 0.83}}, "Si_O_Si_bridges": 44, "oxygens_on_one_Si": 8, "O_O_bonds": 0}, "structure_from_the_learned_potentials": {"cell_angstrom": [10.5, 10.5, 29.0], "elements": "Si Si O O Si O O Si O Si Si Si O O O O Si Si O O O O Si O O O O O Si O Si O O O O O Si O Si O Si O O O O O O O O O Si O Si Si Si Si O Si O O O O O Si Si O O O O O O Si O Hf O Hf O O O O O O O O O Hf O Hf Hf O O O O O O Hf Hf O Hf Hf O O O O O O Hf Hf O Hf Hf Hf O O Hf O Hf O O Hf O Hf O O Hf Hf O Hf O O O O O O Hf O O O O Hf O Hf O O Ca Ca Zr O O O Ca Ca Zr O O Ca O O Ca O O O", "tags": "011000010001101000101101010110100101011010111000000101110001111011010101222121111121211212211212111121122221112122212222222212112221112211221111111111111111111111", "positions_angstrom": [[4.136, 7.156, 6.517], [7.496, 0.366, 11.424], [7.711, 4.286, 11.381], [8.192, 3.64, 8.835], [0.783, 10.255, 6.169], [3.46, 0.611, 9.201], [5.888, 6.121, 8.735], [4.36, 7.027, 12.138], [10.328, 5.417, 8.113], [1.398, 2.364, 6.662], [1.23, 7.497, 6.088], [9.535, 9.744, 13.156], [7.808, 9.557, 10.533], [1.045, 3.868, 6.238], [3.039, 2.511, 10.667], [9.166, 0.664, 9.034], [3.33, 0.616, 7.593], [4.938, 7.411, 9.132], [8.355, 9.201, 14.211], [4.761, 0.127, 7.054], [0.048, 5.99, 15.144], [1.97, 4.198, 14.766], [5.347, 4.935, 7.713], [3.387, 10.47, 11.675], [4.253, 4.158, 8.622], [8.768, 0.51, 12.442], [7.31, 9.97, 7.27], [2.94, 4.935, 10.854], [8.628, 8.135, 10.805], [4.71, 5.647, 6.397], [8.267, 3.128, 10.369], [0.608, 2.029, 8.043], [0.932, 1.259, 5.533], [1.101, 0.763, 10.361], [3.703, 7.352, 8.075], [5.414, 5.834, 12.582], [5.804, 9.42, 7.338], [5.252, 3.748, 11.024], [0.532, 4.671, 14.262], [8.168, 1.87, 6.888], [10.466, 1.553, 9.482], [9.794, 10.191, 6.765], [7.356, 1.789, 10.654], [6.056, 0.15, 12.234], [1.096, 6.508, 10.26], [0.265, 6.257, 5.644], [1.03, 7.616, 7.717], [5.348, 8.243, 6.27], [2.071, 10.156, 7.187], [5.714, 8.797, 8.842], [7.937, 3.423, 7.261], [9.859, 2.713, 10.463], [8.584, 0.428, 7.512], [2.71, 0.938, 10.556], [3.88, 3.81, 10.196], [1.792, 5.813, 11.54], [6.418, 3.913, 7.085], [10.377, 4.962, 6.551], [2.784, 7.264, 5.66], [4.371, 7.362, 10.596], [9.725, 8.541, 12.025], [0.746, 5.29, 12.656], [9.77, 3.656, 14.338], [0.256, 6.779, 8.882], [4.597, 10.071, 12.705], [7.584, 7.133, 11.426], [2.973, 2.084, 6.964], [9.473, 7.641, 9.468], [0.846, 8.879, 5.317], [2.76, 6.829, 12.494], [8.918, 4.305, 6.306], [6.244, 4.366, 12.13], [3.649, 0.409, 23.618], [10.269, 7.407, 22.155], [6.135, 2.158, 21.855], [1.034, 3.882, 18.315], [6.133, 5.657, 21.862], [2.315, 7.269, 19.349], [2.325, 3.934, 19.861], [7.232, 1.835, 18.493], [6.386, 3.539, 13.5], [4.615, 9.091, 18.025], [0.884, 9.156, 21.863], [2.152, 2.31, 17.839], [0.881, 5.658, 21.868], [7.922, 10.165, 15.941], [2.46, 5.309, 17.689], [2.356, 2.158, 23.247], [5.859, 0.378, 18.387], [8.898, 3.906, 23.624], [8.858, 2.163, 21.659], [6.971, 9.285, 19.198], [9.757, 0.414, 19.966], [3.611, 2.164, 21.663], [4.724, 0.377, 20.042], [10.269, 3.907, 22.152], [6.164, 3.739, 18.088], [7.095, 7.905, 16.363], [1.413, 7.22, 17.382], [8.867, 2.341, 19.505], [6.134, 9.156, 21.86], [10.037, 2.498, 17.954], [10.336, 5.618, 17.959], [3.61, 9.155, 21.666], [3.647, 3.907, 23.621], [8.856, 5.656, 21.667], [2.355, 5.656, 23.252], [3.173, 9.143, 19.511], [5.998, 10.475, 16.39], [8.924, 9.131, 19.411], [2.355, 9.156, 23.25], [3.338, 2.112, 19.51], [8.898, 0.41, 23.614], [8.896, 7.407, 23.625], [7.604, 9.156, 23.248], [9.961, 7.488, 20.047], [10.272, 0.408, 22.146], [6.456, 3.906, 23.673], [3.606, 5.656, 21.665], [7.606, 2.158, 23.244], [3.646, 7.406, 23.62], [5.022, 0.408, 22.149], [6.459, 0.409, 23.673], [1.206, 3.906, 23.679], [3.616, 5.602, 19.484], [7.604, 5.656, 23.25], [10.206, 3.93, 20.041], [9.056, 5.629, 19.577], [1.209, 0.408, 23.673], [1.206, 7.409, 23.683], [6.456, 7.408, 23.676], [5.176, 5.703, 17.949], [10.159, 7.917, 16.739], [2.215, 0.396, 19.692], [5.018, 3.907, 22.148], [8.858, 9.153, 21.665], [7.678, 4.126, 19.537], [7.957, 6.925, 18.525], [0.884, 2.159, 21.86], [5.019, 7.405, 22.149], [2.019, 9.178, 17.689], [8.787, 6.447, 16.407], [4.86, 7.333, 19.997], [4.876, 3.896, 19.877], [3.652, 9.351, 15.992], [5.515, 1.764, 14.913], [6.068, 7.567, 18.189], [4.211, 0.082, 14.159], [7.817, 1.562, 15.304], [0.389, 9.851, 13.965], [0.716, 0.544, 17.892], [3.68, 5.063, 15.817], [7.881, 3.724, 15.077], [4.758, 2.059, 18.024], [7.997, 4.541, 16.969], [7.107, 7.41, 13.53], [5.723, 3.645, 16.108], [9.01, 10.105, 17.588], [1.057, 7.722, 14.084], [4.827, 8.396, 12.911], [2.642, 7.339, 15.758], [7.907, 5.762, 14.703]]}, "structure_after_r2SCAN": {"cell_angstrom": [10.5, 10.5, 29.0], "elements": "Si Si O O Si O O Si O Si Si Si O O O O Si Si O O O O Si O O O O O Si O Si O O O O O Si O Si O Si O O O O O O O O O Si O Si Si Si Si O Si O O O O O Si Si O O O O O O Si O Hf O Hf O O O O O O O O O Hf O Hf Hf O O O O O O Hf Hf O Hf Hf O O O O O O Hf Hf O Hf Hf Hf O O Hf O Hf O O Hf O Hf O O Hf Hf O Hf O O O O O O Hf O O O O Hf O Hf O O Ca Ca Zr O O O Ca Ca Zr O O Ca O O Ca O O O", "tags": "011000010001101000101101010110100101011010111000000101110001111011010101222121111121211212211212111121122221112122212222222212112221112211221111111111111111111111", "positions_angstrom": [[4.136, 7.156, 6.517], [7.536, 0.412, 11.342], [7.787, 4.375, 11.333], [8.192, 3.64, 8.835], [0.783, 10.255, 6.169], [3.46, 0.611, 9.201], [5.888, 6.121, 8.735], [4.405, 7.124, 12.158], [10.328, 5.417, 8.113], [1.398, 2.364, 6.662], [1.23, 7.497, 6.088], [9.679, 9.869, 12.979], [7.813, 9.577, 10.477], [1.045, 3.868, 6.238], [3.142, 2.525, 10.704], [9.166, 0.664, 9.034], [3.33, 0.616, 7.593], [4.938, 7.411, 9.132], [8.537, 9.324, 14.066], [4.761, 0.127, 7.054], [0.245, 6.147, 15.037], [2.166, 4.359, 14.688], [5.347, 4.935, 7.713], [3.413, 10.485, 11.656], [4.253, 4.158, 8.622], [8.857, 0.604, 12.281], [7.31, 9.97, 7.27], [2.964, 4.971, 10.809], [8.665, 8.178, 10.771], [4.71, 5.647, 6.397], [8.293, 3.168, 10.364], [0.608, 2.029, 8.043], [0.932, 1.259, 5.533], [1.123, 0.812, 10.368], [3.703, 7.352, 8.075], [5.466, 5.95, 12.618], [5.804, 9.42, 7.338], [5.31, 3.899, 11.011], [0.705, 4.786, 14.208], [8.168, 1.87, 6.888], [10.468, 1.563, 9.483], [9.794, 10.191, 6.765], [7.346, 1.85, 10.615], [6.118, 0.182, 12.174], [1.134, 6.563, 10.23], [0.265, 6.257, 5.644], [1.03, 7.616, 7.717], [5.348, 8.243, 6.27], [2.071, 10.156, 7.187], [5.714, 8.797, 8.842], [7.937, 3.423, 7.261], [9.876, 2.738, 10.448], [8.584, 0.428, 7.512], [2.734, 0.973, 10.558], [3.927, 3.845, 10.205], [1.845, 5.869, 11.496], [6.418, 3.913, 7.085], [10.377, 4.962, 6.551], [2.784, 7.264, 5.66], [4.426, 7.415, 10.612], [9.846, 8.656, 11.866], [0.811, 5.324, 12.588], [9.976, 3.751, 14.353], [0.256, 6.779, 8.882], [4.649, 10.179, 12.672], [7.647, 7.208, 11.482], [2.973, 2.084, 6.964], [9.456, 7.62, 9.431], [0.846, 8.879, 5.317], [2.804, 6.889, 12.453], [8.918, 4.305, 6.306], [6.329, 4.511, 12.093], [3.914, 0.633, 23.416], [10.534, 7.631, 21.953], [6.4, 2.382, 21.653], [1.29, 4.099, 18.119], [6.398, 5.881, 21.66], [2.568, 7.486, 19.194], [2.579, 4.154, 19.67], [7.476, 2.042, 18.332], [6.502, 3.667, 13.437], [4.848, 9.301, 17.858], [1.149, 9.38, 21.661], [2.413, 2.538, 17.643], [1.147, 5.882, 21.666], [8.149, 10.388, 15.743], [2.7, 5.543, 17.515], [2.621, 2.382, 23.045], [6.108, 0.584, 18.2], [9.163, 4.13, 23.422], [9.124, 2.387, 21.457], [7.231, 9.508, 19.009], [10.018, 0.629, 19.756], [3.876, 2.388, 21.461], [4.97, 0.591, 19.847], [10.534, 4.131, 21.95], [6.408, 3.949, 17.954], [7.272, 8.046, 16.162], [1.622, 7.426, 17.238], [9.128, 2.552, 19.308], [6.399, 9.38, 21.658], [10.282, 2.727, 17.758], [10.576, 5.832, 17.782], [3.875, 9.379, 21.464], [3.912, 4.131, 23.419], [9.121, 5.88, 21.465], [2.62, 5.88, 23.05], [3.412, 9.37, 19.338], [6.229, 10.639, 16.213], [9.183, 9.347, 19.192], [2.62, 9.38, 23.048], [3.589, 2.33, 19.317], [9.163, 0.634, 23.412], [9.161, 7.631, 23.423], [7.869, 9.38, 23.046], [10.226, 7.708, 19.837], [10.537, 0.632, 21.944], [6.722, 4.13, 23.471], [3.872, 5.88, 21.463], [7.871, 2.382, 23.042], [3.911, 7.63, 23.418], [5.287, 0.632, 21.947], [6.724, 0.633, 23.471], [1.472, 4.13, 23.477], [3.858, 5.828, 19.298], [7.869, 5.88, 23.048], [10.468, 4.146, 19.843], [9.308, 5.842, 19.39], [1.474, 0.632, 23.471], [1.471, 7.633, 23.481], [6.721, 7.632, 23.474], [5.404, 5.918, 17.775], [10.368, 8.126, 16.58], [2.46, 0.626, 19.495], [5.283, 4.131, 21.946], [9.123, 9.377, 21.463], [7.936, 4.332, 19.37], [8.192, 7.139, 18.354], [1.149, 2.383, 21.658], [5.284, 7.629, 21.947], [2.234, 9.382, 17.528], [9.004, 6.632, 16.247], [5.119, 7.548, 19.81], [5.129, 4.112, 19.694], [3.852, 9.515, 15.857], [5.65, 1.959, 14.844], [6.305, 7.779, 18.025], [4.305, 0.307, 14.085], [7.994, 1.754, 15.126], [0.543, 10.027, 13.751], [0.971, 0.778, 17.662], [3.907, 5.27, 15.651], [8.052, 3.907, 14.96], [5.008, 2.26, 17.832], [8.222, 4.75, 16.832], [7.155, 7.581, 13.574], [5.959, 3.87, 15.98], [9.241, 10.349, 17.379], [1.184, 7.904, 13.989], [4.826, 8.505, 12.945], [2.83, 7.538, 15.604], [8.13, 5.919, 14.546]]}, "run_times": ["melt and quench of 2 cells with the learned potential PET-MAD, 64 runs (162 atoms): 1,955 to 5,903 s each on 4 vCPUs (AMD EPYC, Intel Xeon).", "r²SCAN relaxation, 127 runs (162 atoms): 81 to 926 s each on 16 vCPUs (AMD EPYC, Intel Xeon).", "HSE06 single point, 4 runs (162 atoms): 489 to 983 s each on 16 vCPUs (AMD EPYC, Intel Xeon)."]}